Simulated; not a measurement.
{"formula": "ScVSbO6", "space_group": "C2/c", "property": "magnetic ground state among collinear orders", "method": {"name": "r²SCAN+U (U = 1 eV on V)", "program": "dft", "known_error": "On oxides and halides with a U in our tests, it told rightly whether a magnet has a net moment or is an antiferromagnet in 158 of 184, missed measured ordered moments by 0.3 μB on average, and gave an order to 10 of 11 that really have none. Its competing phases and elements may have used any of our builds. Put on one zero, their energies agreed within 0.13 meV per atom in nine of ten, but about one magnetic run in fifty ended in another state."}, "notes": ["The moments are spins alone, and a site's is that within a sphere whose radius is about 0.4 of its atom's shortest bond.", "The values with spin–orbit coupling rest on a further run, with no atom moved and the spins started along c. All the others leave it out.", "A U can give moments to a compound with one d electron that really has none, as it does the metal SrVO₃, and VO₂, whose ions really pair.", "With a U, an order of the d orbitals can distort a crystal far more than it really does."], "caution": "Some of these results are doubtful; see the notes after them.", "values": {"magnetic_order": "ferromagnetic", "kind_of_order_is_decided_in_this_method": false, "net_moment_μB_per_formula_unit": 1.0, "magnetisation_T": 0.11, "site_moments_μB": {"V": 0.8}, "with_spin_orbit": {"sizes_of_spin_moments_μB": {"V": 0.8}, "net_spin_moment_μB_per_formula_unit": 1.0}, "without_it_on_the_same_k_points": {"sizes_of_spin_moments_μB": {"V": 0.8}, "net_spin_moment_μB_per_formula_unit": 1.0}, "list_of_orders": [{"order": "parallel spins", "energy_meV_per_magnetic_atom": 0}, {"order": "spins opposed in none of the V–V pairs at 5.01 Å, none at 5.11 Å, half at 5.40 Å and half at 5.45 Å", "energy_meV_per_magnetic_atom": 0.1}, {"order": "spins opposed in none of the V–V pairs at 5.01 Å, none at 5.11 Å, all at 5.40 Å and all at 5.45 Å", "energy_meV_per_magnetic_atom": 0.1}, {"order": "spins opposed in none of the V–V pairs at 5.01 Å, half at 5.11 Å, 1/4 at 5.40 Å and 1/4 at 5.45 Å", "energy_meV_per_magnetic_atom": 2.5}, {"order": "spins opposed in all of the V–V pairs at 5.01 Å, half at 5.11 Å, 1/4 at 5.40 Å and half at 5.45 Å", "energy_meV_per_magnetic_atom": 2.7}]}, "structure": {"cell": {"a": 5.007, "b": 8.902, "c": 9.111, "beta": 90.72}, "sites": [["Sc", "4a", 0, 0, 0], ["V", "4e", 0, 0.3375, 0.25], ["Sb", "4e", 0, 0.664, 0.25], ["O", "8f", 0.1491, 0.4955, 0.1336], ["O", "8f", 0.1692, 0.1719, 0.1328], ["O", "8f", 0.184, 0.1754, 0.6352]], "relaxed_in": "r²SCAN+U (U = 1 eV on V)", "starting_structure": "a calculated one from the Alexandria database"}, "ground_state": {"method": "r²SCAN+U", "program": "dft", "energy_above_hull_meV_per_atom": 71}, "notes_on_the_results": {"notes": ["By their coarse meshes of k-points, the list's energies can be several meV off.", "The crystal's relaxation began in space group P-31c with 18 atoms in the primitive cell, and didn't keep that symmetry.", "The magnetic order is undecided, since the lowest states are too close to rank with confidence. One of them has opposed spins and no net moment, and the values are for another.", "This is the lowest state found from 12 collinear starts. The list's distances and energies, per V, are from rougher runs with fewer k-points, on the structure relaxed from parallel spins. The gap depends on the order: in r²SCAN+U and on the same k-points, another state, with opposed spins and no net moment, has a gap that is 0.16 eV wider. The list leaves out further states, from +2.7 up.", "The electrons with a U may settle in several states, and this is the lowest that a search found in this cell. The orbitals with a U have less symmetry than the starting structure, and the atoms were free to follow. A run that starts from free atoms' orbitals, with high parallel spins, ends instead in a metal. That lies 21 meV per atom above the lowest state that a search of the orbitals finds, with both on a starting guess that a learned potential had relaxed and DFT hadn't."]}}